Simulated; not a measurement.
{"step": "AlH(CH3)* → Al(CH3)* + H*", "face": "Al₃Sc(111)", "about": "Part of a network of reactions for the thermal atomic layer deposition of Al3Sc on itself. The slab was cut from the crystal at rev-vdW-DF2's lattice (a = 4.094 Å), and is 7.3 Å thick, with its lowest 50% of atoms held and Al and Sc outermost. In rev-vdW-DF2 it had the lowest surface energy of 9 endings of 5 low-index faces that aren't polar, each in its smallest cell, at chemical potentials midway between those of the film's equilibria with its two neighbouring solids. In rev-vdW-DF2's tests of this slab with Cl, CO and an adatom, a finer k-mesh than the energies' moved an energy of adsorption by up to 0.03 eV (2.3%), a wider cell (where the site was the same) by 0.04 eV (2.8%), and more held layers by 0.11 eV (7.6%), where the percentages are of those energies' mean size.", "method": "Plane-wave PAW DFT in our DFT code. rev-vdW-DF2 made the structures and vibrations, from starts that learned potentials proposed, and r²SCAN+rVV10, optB88-vdW and RPBE are single points on those structures. optB88-vdW is close kin to rev-vdW-DF2, so their agreement shows little, and RPBE has no dispersion, so it binds large fragments too weakly. A star marks what is adsorbed. Each fragment is alone in its cell on a clean face, where a film that grows is crowded and rough. Energies are electronic, with no zero-point energy unless they say so. The slab is Al48Sc16, with its lowest 32 atoms held, in a cell of 1.16 nm² by 25 Å, with a dipole correction. Its k-mesh is 2×2 shifted for structures and 3×3 shifted for energies, which are extrapolated from a Gaussian smearing of 0.2 eV. Each energy had a search for lower electronic states. rev-vdW-DF2's also tested for a magnet, and the other methods have spin only where it found one. Wavenumbers are with the slab held still, so by the reduced mass the stretch of a bond to one of its atoms is too low, by up to about half where that atom is much the lighter. Reactants and products are each at their lowest found, and apart, from runs that aren't among those timed here. Atoms count as bonded within 1.22 times the sum of their covalent radii plus 0.1 Å, and hollows of different stacking aren't told apart.", "search": "The learned potential PET-MAD began 18 scans and 40 guesses with the bonds half made, and refined the lowest, which it also tried at 24 other places. Another learned potential climbed from 32 copies of the lowest tops. DFT tried 3 of the lowest paths, and a lower one may exist. Moves between sites and conformers are taken to be faster than the step. One calculator jumped between all these structures, which is the likely cause of any warning on its trajectory's energy.", "known_errors": ["Against 15 barriers of small molecules on Ru, Rh, Ir and NiAl, derived from measurements (three are those of functionals that match molecular beams, one of them RPBE), the mean absolute error was 0.41 eV (46% of the mean size) in rev-vdW-DF2, 0.50 (55%) in r²SCAN+rVV10, 0.35 (39%) in optB88-vdW and 0.16 (18%) in RPBE. On average rev-vdW-DF2 put the 7 from the gas 0.56 eV (77%) too low, the 5 splittings on the surface 0.29 eV (31%) too low and the 3 recombinations 0.28 eV (22%) too high. In rev-vdW-DF2, 29 differences between them of over 0.2 eV (0.87 on average) were 58% off, and 86% had the right sign. So rev-vdW-DF2 missed our pass mark (0.2 eV and 25%, with differences under 50% off and 85% right in sign). RPBE met it. Trends between faces are barely tested. No measured case had a halogen, a precursor or a large ligand, or was on Mo or a silicide.", "In all 26 whole reactions that were checked against tabulated enthalpies (of metal halides, carbonyls and RuO₄), all four methods put the way from the gaseous precursor to the film too far uphill, by a mean 1.6 to 1.9 eV a molecule (47% to 57% of the mean size). Their spread doesn't show this error, and how it's shared among the steps is unknown.", "A random 162 steps were searched again on PET-MAD alone, about three times as hard and from another seed. In rev-vdW-DF2 its top was over 0.1 eV lower (about 14% of a typical barrier) in 24, and that much higher in 11. Only 10 of the lower ones were converged saddles that lead to the products, and those were at most 0.5 eV lower.", "As a test of the program alone, VASP made r²SCAN+rVV10 single points on the same structures for 1099 steps of smaller fragments without spin. Its barriers differed from our DFT code's by a mean 0.004 eV (0.6% of their mean size), and by at most 0.03."], "outcome": "In DFT a rough band between a minimum of the reactants and one of the products showed no saddle above both, so the top is the highest minimum on it.", "top_above_the_reactants_eV": {"rev-vdW-DF2": 0.4, "r²SCAN+rVV10": 0.31, "optB88-vdW": 0.42, "RPBE": 0.37, "range": "0.11 eV, 29% of their mean size (0.11 eV without RPBE)"}, "reaction_energy_eV": {"rev-vdW-DF2": -0.04, "r²SCAN+rVV10": -0.17, "optB88-vdW": -0.02, "RPBE": -0.08, "range": "0.15 eV, of values near zero (0.15 eV without RPBE)", "signs": "too near zero to tell"}, "rates": {"about": "By transition-state theory, at kT/h over the highest in free energy of the top and the two sides, with no tunnelling, diffusion or count of equivalent paths. Where two fragments meet, a constant is per site, and is to be multiplied by both coverages. The adsorbate's atoms vibrate harmonically on a rigid slab, with imaginary modes and those under 50 cm⁻¹ raised to that, which understates the entropy of what is loosely bound.", "°C": [200, 300, 400], "forward": {"rev-vdW-DF2_zero_point_change_to_the_top_eV": -0.04, "rev-vdW-DF2_prefactor_over_the_top_at_300_°C_per_s": "2.1e+13", "log10_rate_constant_per_s": {"rev-vdW-DF2": [9.5, 10.2, 10.8], "r²SCAN+rVV10": [10.4, 11.0, 11.4], "optB88-vdW": [9.2, 10.0, 10.6], "RPBE": [9.7, 10.4, 10.9], "range": [1.2, 1.0, 0.8], "range_without_RPBE": [1.2, 1.0, 0.8]}}, "backward": {"rev-vdW-DF2_zero_point_change_to_the_top_eV": -0.02, "rev-vdW-DF2_prefactor_over_the_top_at_300_°C_per_s": "1.9e+13", "log10_rate_constant_per_s": {"rev-vdW-DF2": [8.7, 9.6, 10.2], "r²SCAN+rVV10": [8.2, 9.2, 9.9], "optB88-vdW": [8.6, 9.5, 10.1], "RPBE": [8.6, 9.5, 10.1], "range": [0.5, 0.4, 0.3], "range_without_RPBE": [0.5, 0.4, 0.3]}}}, "in_rev-vdW-DF2": {"apart": {"AlH(CH3)*": "Al to 2 Al and 1 Sc; H to 1 Sc", "Al(CH3)*": "Al to 3 Al", "H*": "H to 2 Al and 1 Sc"}, "along_the_path": {"before": {"eV_against_the_top_on_the_structures_mesh": 0.0, "parting_Al1–H6_Å": 2.02, "bonded": "Al to 3 Al; H to 1 Al and 1 Sc"}, "top": {"eV_against_the_top_on_the_structures_mesh": 0.0, "parting_Al1–H6_Å": 2.02, "bonded": "Al to 3 Al; H to 1 Al and 1 Sc"}, "after": {"eV_against_the_top_on_the_structures_mesh": -0.3, "parting_Al1–H6_Å": 3.37, "bonded": "Al to 3 Al; H to 1 Al and 1 Sc"}}, "at_the_top": {"bonds_to_the_slab_Å": {"Al1–Al(s)": [2.55, 2.63, 2.68], "H6–Al(s)": [1.8], "H6–Sc(s)": [2.15]}, "own_bonds_Å": {"Al1–C2": 1.96, "C2–H3": 1.1, "C2–H4": 1.1, "C2–H5": 1.1, "Al1–H6": 2.02}, "bader_charge_e": "not given, as its basins were doubtful", "work_function_eV": {"clean": 4.43, "with_it": 4.24}, "d_band_centre_of_the_bonded_atoms_when_clean_eV": 1.95, "largest_move_of_a_slab_atom_Å": 0.3, "wavenumbers_cm-1": "24i 72 78 127 169 206 403 632 645 647 828 1081 1167 1396 1399 2943 3024 3027", "structure_Å": "Al1 0.00 0.00 1.72; C2 -0.05 0.16 3.68; H3 -0.14 -0.83 4.15; H4 0.87 0.64 4.05; H5 -0.91 0.77 4.00; H6 0.80 1.75 1.13; Al(s) -0.38 1.72 -0.23; Al(s) 1.37 -1.11 -0.13; Al(s) -1.76 -0.96 -0.05; Sc(s) 2.54 1.55 -0.11"}}, "notes": ["Another path has a saddle in rev-vdW-DF2, at +0.11 eV from this top."], "run_times": ["a search for a fragment's poses with the learned potential PET-MAD (70 atoms): 200 s on 16 vCPUs (AMD EPYC).", "a search for a step's saddles with the learned potential PET-MAD (70 atoms): 1,121 s on 16 vCPUs (AMD EPYC).", "rev-vdW-DF2 search for a saddle and its ends in our DFT code, with the learned potential PET-MAD choosing the steps (70 atoms): 977 s on 16 vCPUs (AMD EPYC).", "rev-vdW-DF2 relaxation of a slab in our DFT code (64 atoms): 17 s on 16 vCPUs (AMD EPYC).", "rev-vdW-DF2 single point on a slab in our DFT code, with a search for lower electronic states, 3 runs (64 to 70 atoms): 14 to 191 s each on 16 vCPUs (AMD EPYC).", "r²SCAN+rVV10 single point on a slab in our DFT code, with a search for lower electronic states, 2 runs (64 to 70 atoms): 59 to 101 s each on 16 vCPUs (AMD EPYC).", "optB88-vdW single point on a slab in our DFT code, with a search for lower electronic states, 2 runs (64 to 70 atoms): 23 to 38 s each on 16 vCPUs (AMD EPYC).", "RPBE single point on a slab in our DFT code, with a search for lower electronic states, 2 runs (64 to 70 atoms): 12 to 38 s each on 16 vCPUs (AMD EPYC).", "searches for saddles and their ends with a learned potential, and not DFT (70 atoms): 16 s on one shared H100.", "rev-vdW-DF2 force constants of an adsorbate by finite differences in our DFT code (70 atoms): 473 s on 16 vCPUs (AMD EPYC)."]}